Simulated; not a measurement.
{"formula": "RbCaRu2O8", "space_group": "P-3m1", "property": "Bader charges", "method": {"name": "r²SCAN, with Bader's analysis of the density", "program": "our DFT code", "known_error": "In our tests on over 100 crystals, our DFT code's and VASP's mean charges of an element differed by 0.01 e in the median, and by about 0.3 e at most, in perchlorates, where our DFT code's match a calculation with all the electrons."}, "notes": ["Sites are numbered by element in the order of the structure's list, and are given only where an element's atoms differ by 0.05 e or more.", "A Bader charge is not an oxidation state: in a salt it's usually smaller, and in an alloy it also counts how the atoms share the space.", "Our own script averages the atoms' charges, and gives any maximum of the density on a bond between two like atoms of a non-metal or metalloid to those atoms.", "Electrons between the atoms, as in an electride, count as an atom's unless the density has a maximum there.", "The remaining notes are on the crystal's structure and ground state.", "Without a U, r²SCAN can turn an insulating oxide or halide with moments into a metal.", "r²SCAN can give a metal moments that are too large, or that the real one lacks, and can choose the wrong order."], "caution": "The crystal's structure or ground state is in some doubt; see the notes after the results.", "values": {"mean_charges_e": {"Rb": 0.9, "Ca": 1.66, "Ru": 2.22, "O": -0.88}, "charges_of_unlike_sites_e": {"O1": -0.78, "O2": -0.91}, "mean_basin_volumes_Å3": {"Rb": 26.2, "Ca": 12.1, "Ru": 12.7, "O": 19.4}}, "structure": {"cell": {"a": 5.903, "c": 7.844}, "sites": [["Rb", "1a", 0, 0, 0], ["Ca", "1b", 0, 0, 0.5], ["Ru", "2d", "1/3", "2/3", 0.2354], ["O", "2d", "1/3", "2/3", 0.0157], ["O", "6i", 0.1721, 0.8279, 0.3097]], "relaxed_in": "r²SCAN", "starting_structure": "a calculated one from the Alexandria database"}, "ground_state": {"method": "r²SCAN", "program": "our DFT code", "energy_above_hull_meV_per_atom": 66, "magnetic_order": "ferromagnetic", "kind_of_order_is_decided_in_this_method": false}, "notes_on_the_results": {"notes": ["The basins leave out 8% of the cell, where the density is under 0.001 electrons per bohr³.", "The remaining notes are on the crystal's structure and ground state.", "The magnetic order is undecided, since the lowest states are too close to rank with confidence.", "The ground state's Fermi level lies about 0.1 eV below a gap of about 0.7 eV, with 1 hole between them for every 12 atoms.", "The ground state leaves out spin–orbit coupling, which is strong on Ru, and can change or remove the moments, and with them the order and any gap."]}, "run_times": {"this_property": ["Our DFT code, r²SCAN single point with Bader charges (12 atoms, 525 k-points, spin-polarised): 35 s on 16 vCPUs (Intel Xeon)."]}}